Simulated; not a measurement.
{"formula": "Mn2CuSb3", "space_group": "P-4m2", "property": "Mössbauer parameters", "of": {"nucleus": "121Sb"}, "method": {"name": "r²SCAN", "program": "dft", "known_error": "In our tests its isomer shifts missed 16 measured ones by 0.5 mm/s on average, and its quadrupole couplings missed 83 measured ones of various elements, three of them Sb's, by 10% in the median."}, "notes": ["The parameters are for atoms at rest. Velocities are for the γ ray of 37.13 keV. The coupling is eQVzz, for the ground level's tabulated quadrupole moment Q of −543 mb (Stone, IAEA, INDC(NDS)-0833, 2021). A site's number counts its element's sites in the structure's order.", "The hyperfine field rests on the calculated magnetic order, leaves out its orbital and dipolar parts, and isn't given as a value. At Sb in Pd₂MnSb it was 15% too large (Phys. Rev. C 13, OSTI 7362589).", "The isomer shift is against InSb, from the density at the nucleus by a straight line that is fitted to the measured shifts of 16 sites. In our tests that line put InSb itself at +0.47 mm/s, and not at zero. How well it ranks similar crystals hasn't been tested.", "Spin–orbit coupling is left out, which can move the gradients at and beside Sb. In our tests it moved some heavy elements' by next to nothing, and Bi's in Bi₂Se₃ by over half.", "The gradients are those of the magnetic state, whose order, uneven filling of the orbitals or slight distortion can give a site a gradient or an asymmetry that the structure's symmetry forbids.", "The remaining notes are on the crystal's structure and ground state.", "r²SCAN can give a metal moments that are too large, or that the real one lacks, and can choose the wrong order.", "r²SCAN's large moments on Mn made several metals' volumes over 5% too large in our tests."], "structure": {"cell": {"a": 3.834, "c": 7.865}, "sites": [["Mn", "2g", 0, 0.5, 0.2608], ["Cu", "1a", 0, 0, 0], ["Sb", "1b", 0.5, 0.5, 0], ["Sb", "2g", 0, 0.5, 0.6273]], "relaxed_in": "r²SCAN", "starting_structure": "a calculated one from the Alexandria database"}, "values": {"sites": {"Sb1": {"isomer_shift_mm_per_s": 0.27, "quadrupole_coupling_mm_per_s": -2.17, "Vzz_1e21_V_per_m2": 4.96, "asymmetry": 0, "Vzz_axis": "along c", "contact_hyperfine_field_T": null}, "Sb2": {"isomer_shift_mm_per_s": -1.6, "quadrupole_coupling_mm_per_s": -2.31, "Vzz_1e21_V_per_m2": 5.28, "asymmetry": 0.75, "Vzz_axis": "along c (towards a neighbouring Mn)", "contact_hyperfine_field_T": null}}, "mean_isomer_shift_mm_per_s": -0.98}, "ground_state": {"method": "r²SCAN", "program": "dft", "energy_above_hull_meV_per_atom": 161, "magnetic_order": "antiferromagnetic"}, "notes_on_the_results": {"notes": ["At Sb1 the calculation gives a contact hyperfine field of zero.", "At Sb2 the calculation gives a contact hyperfine field of size 47.1 T.", "By Löwdin's projections, Sb1's valence shell holds 1.73 s and 3.79 p electrons, of which the p orbital along the axis of Vzz holds 1.20 electrons, and the two across it 1.29 each on average; Sb2's valence shell holds 1.81 s and 3.56 p electrons, of which the p orbital along the axis of Vzz holds 1.16 electrons, and the two across it 1.20 each on average. These counts move charge from anions to cations, so they compare only between sites with like neighbours, and to about 0.03 electron. In our tests an imbalance of under 0.2 electron followed the gradient poorly. In a few test crystals an s electron was worth about −19 mm/s of shift, and a p electron +1."]}, "run_times": {"this_property": ["r²SCAN single point with electric field gradients, 2 runs (6 atoms, spin-polarised): 43 s (1,568 k-points) and 4.2 min (3,388 k-points) on 16 vCPUs.", "r²SCAN single point (6 atoms, 784 k-points, spin-polarised): 3.9 min on 4 vCPUs (Intel Xeon).", "Together these used 94 vCPU-minutes."]}}